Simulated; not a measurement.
{"title": "Sn in place of Ga, by its depth in GaN(0001)-2×2 with Ga adatoms", "sort": "surface segregation", "process": "epitaxy on GaN from the vapour, or its doping, pretreatment or contamination", "equation": "Sn (deep) + Ga (shallow) → Sn (shallow) + Ga (deep)", "surface": "GaN(0001)-2×2 with Ga adatoms: the face that ends in Ga, with one adatom over a second-layer atom (the T4 site) and one rest atom in each 2×2 unit. It is clean.", "series": [{"series": "surface segregation, as the dopant changes (its sublattice: cation sites; crystal: GaN; face: (0001)-2×2 with metal adatoms; cover: none)", "what_changes": "the dopant", "here": "Sn"}, {"series": "surface segregation, as the crystal changes (dopant: Sn; its sublattice: cation sites; face: (0001)-2×2 with metal adatoms; cover: none)", "what_changes": "the crystal", "here": "GaN"}, {"series": "surface segregation, as the face changes (dopant: Sn; its sublattice: cation sites; crystal: GaN; cover: none)", "what_changes": "the face", "here": "(0001)-2×2 with metal adatoms"}], "method": {"slab": "The slab has 10 atomic layers, and was built at the bulk's r²SCAN+rVV10 lattice constants. Its lowest two layers are held, as is the underside's ending of H on three dangling bonds in four and BF₃ on the fourth. The top's reconstruction and cover were chosen, and weren't tested against others. The dopant was relaxed from the lattice's sites, and from those with four neighbours in the lattice also with one bond stretched. No other form, such as an interstitial, was searched for. For this record DFT relaxed all but the 45 held atoms of the slab's 144 (Ga₆₂SnB₃N₆₀H₉F₉), in a periodic cell of 11.01 by 11.01 Å at 120° (1.05 nm²) that is 27.5 Å high.", "dft": "Plane-wave PAW DFT in our DFT code, with a cutoff of 570 eV (around which the plane waves fade out), a 2×2 mesh of k-points shifted from Γ by 0.5 and 0.5 of a step, Gaussian smearing of 0.02 eV and a dipole correction. Structures were converged on r²SCAN+rVV10's own forces, to 0.03 eV/Å unless a doubt says otherwise, by our optimiser, in which a learned potential only chooses the next point. Each energy is then a single point with a search for lower electronic states, magnetic ones included. The values in HSE06-D3(BJ), rev-vdW-DF2 and RPBE are such single points on r²SCAN+rVV10's structures, and not those methods' own minima or saddles. RPBE has no dispersion term, so can put a state that dispersion binds, as it does a large adsorbed molecule, far too high. The values on a finer k-mesh are single points on the same structures.", "search": "Each slab was relaxed by DFT from the built lattice, with no search for rebuilt forms, so a lower form may exist.", "warnings": "The optimiser's points go through the program's interface for dynamics, which can warn of a trajectory's energy whenever the search jumps to an unrelated structure. A real change of electronic state at a given structure shows against its single point, and is then listed as a doubt."}, "known_errors": ["This sort of step missed our check against measurements. Against 6 measured segregation enthalpies on Si(001) and Ge(001), r²SCAN+rVV10 was off by 0.29 eV on average (53% of their mean size), and too low in 4. On the same structures the error was 0.30 eV (53%) in HSE06-D3(BJ), 0.26 eV (47%) in rev-vdW-DF2, 0.28 eV (51%) in RPBE. Of 9 differences over 0.3 eV between those cases, r²SCAN+rVV10 had the right sign in 8, and was off by 0.39 eV (72%) on average. The references are all one laboratory's, from growth that may not have reached equilibrium, and no compound was checked.", "On our structures, mostly of non-metals, VASP's single points repeated 133 of r²SCAN+rVV10's barriers to 0.008 eV on average (1% of their mean size), and 159 reaction energies to 0.012 eV (1%). A finer k-mesh moved such values by under 0.01 eV on average (under 1%), and by 0.17 eV at most.", "Segregation energies can depend more on the k-mesh than that average, where the dopant gives a carrier. A dopant can also give its carrier to the surface's own states, and its energy then needn't have levelled off by the deep reference's layer.", "Energies are electronic ones, extrapolated to no smearing, with no zero-point, thermal or entropy terms and no spin–orbit coupling. They hold for this slab and coverage, and the slab's size wasn't varied for this case."], "doubts": ["This thin slab has an unscreened field from the crystal's polarisation, which a thick film lacks. It shifts a charged dopant's energy with depth, so these values aren't a thick film's.", "Some of these results are doubtful; see the notes after them."], "values": [{"quantity": "segregation energy to an adatom's place", "definition": "The neutral slab's energy with the Sn atom there, less that with it in the fifth atomic layer, so it's negative where the shallower site is favoured. There is one Sn atom to 105 Å² of the face, so neither state is the dilute bulk's. Where a layer has several such sites, the lowest counts.", "eV": {"r²SCAN+rVV10": -3.11, "HSE06-D3(BJ)": -3.35, "rev-vdW-DF2": -2.7, "RPBE": -2.77, "r²SCAN+rVV10 on a finer k-mesh": -3.13}, "agreement": "The slab's 3 methods with dispersion agree on the sign, and span 0.65 eV, or 21% of r²SCAN+rVV10's value. RPBE, without dispersion, has the same sign as r²SCAN+rVV10."}, {"quantity": "segregation energy to the top atomic layer (a site that bears an adatom)", "definition": "As for the value before, at this site.", "eV": {"r²SCAN+rVV10": -2.14, "HSE06-D3(BJ)": -2.3, "rev-vdW-DF2": -1.91, "RPBE": -1.94, "r²SCAN+rVV10 on a finer k-mesh": -2.15}, "agreement": "The slab's 3 methods with dispersion agree on the sign, and span 0.39 eV, or 18% of r²SCAN+rVV10's value. RPBE, without dispersion, has the same sign as r²SCAN+rVV10."}, {"quantity": "segregation energy to the top atomic layer (a threefold site)", "definition": "As for the value before, at this site.", "eV": {"r²SCAN+rVV10": -2.12, "HSE06-D3(BJ)": -2.16, "rev-vdW-DF2": -1.9, "RPBE": -1.8, "r²SCAN+rVV10 on a finer k-mesh": -2.14}, "agreement": "The slab's 3 methods with dispersion agree on the sign, and span 0.26 eV, or 12% of r²SCAN+rVV10's value. RPBE, without dispersion, has the same sign as r²SCAN+rVV10."}, {"quantity": "segregation energy to the third atomic layer", "definition": "As for the value before, at this site.", "eV": {"r²SCAN+rVV10": -0.28, "HSE06-D3(BJ)": -0.33, "rev-vdW-DF2": -0.27, "RPBE": -0.27, "r²SCAN+rVV10 on a finer k-mesh": -0.28}, "agreement": "The slab's 3 methods with dispersion agree on the sign, and span 0.06 eV, or 21% of r²SCAN+rVV10's value. RPBE, without dispersion, has the same sign as r²SCAN+rVV10."}], "notes": ["In HSE06-D3(BJ) the total moment of the state “Sn in the third atomic layer” and the state “Sn in the fifth atomic layer” doesn't fit the number of electrons, since levels are partly filled over the k-points. A state with a gap may lie lower in that method.", "rev-vdW-DF2's values are less sure, since the program warned of the state “Sn in the top atomic layer (a site that bears an adatom)” (changed spin)."], "states": {"about": "All of these are r²SCAN+rVV10's, unless a key names another method. An atom's number is its place in the cell, and a bonded neighbour is any atom within about 1.3 times the sum of the covalent radii, which at a saddle can be a mere contact. Atoms' moments are Hirshfeld's. A slab's gap and edges are those of the whole thin slab at its k-points, surface states and underside included, so they aren't the material's own. Those points omit Γ, so they can overstate even the slab's gap, and serve only to compare states. The dipole is the whole cell's, and is positive where its positive end is on top.", "each": [{"state": "Sn in an adatom's place", "formula": "Ga₆₂SnB₃N₆₀H₉F₉", "forms_relaxed_by_dft": 1, "bonded_neighbours_Å": {"Sn143": "Ga1 2.70, Ga4 2.70, Ga6 2.70"}, "bader_charges_e": {"Sn143": -0.03}, "moments_muB": {"cell": 1.0, "Sn143": 0.49, "N16": 0.14}, "gap_eV": {"r²SCAN+rVV10": 0.82, "HSE06-D3(BJ)": 1.24}, "band_edges_from_the_vacuum_eV": {"r²SCAN+rVV10": {"highest_filled": -4.93, "lowest_empty": -4.11}, "HSE06-D3(BJ)": {"highest_filled": -5.05, "lowest_empty": -3.81}}, "dipole_e_Å": 0.98, "positions_Å": "Ga1 3.70 0.06 19.12; Ga4 6.35 1.59 19.12; Ga6 3.70 3.12 19.12; Sn143 4.58 1.59 21.16"}, {"state": "Sn in the top atomic layer (a site that bears an adatom)", "formula": "Ga₆₂SnB₃N₆₀H₉F₉", "forms_relaxed_by_dft": 2, "bonded_neighbours_Å": {"Sn6": "N16 2.15, N20 2.18, N17 2.18, Ga143 2.88"}, "bader_charges_e": {"Sn6": 1.16}, "moments_muB": {"cell": 1.0, "Ga143": 0.48, "Ga1": 0.11, "Ga4": 0.11}, "gap_eV": {"r²SCAN+rVV10": 0.62, "HSE06-D3(BJ)": 1.01}, "band_edges_from_the_vacuum_eV": {"r²SCAN+rVV10": {"highest_filled": -4.53, "lowest_empty": -3.9}, "HSE06-D3(BJ)": {"highest_filled": -4.59, "lowest_empty": -3.58}}, "dipole_e_Å": 1.0, "positions_Å": "Sn6 3.71 3.11 19.47; N16 4.60 1.57 18.27; N17 1.81 3.19 18.39; N20 4.58 4.79 18.39; Ga143 4.85 1.13 21.21"}, {"state": "Sn in the top atomic layer (a threefold site)", "formula": "Ga₆₂SnB₃N₆₀H₉F₉", "forms_relaxed_by_dft": 1, "bonded_neighbours_Å": {"Sn3": "N17 2.22, N15 2.22, N13 2.22"}, "bader_charges_e": {"Sn3": 1.2}, "moments_muB": {"cell": 1.0, "Sn3": 0.13, "Ga4": 0.11, "Ga10": 0.11, "Ga9": 0.11}, "gap_eV": {"r²SCAN+rVV10": 0.26, "HSE06-D3(BJ)": 0.47}, "band_edges_from_the_vacuum_eV": {"r²SCAN+rVV10": {"highest_filled": -4.73, "lowest_empty": -4.47}, "HSE06-D3(BJ)": {"highest_filled": -4.79, "lowest_empty": -4.31}}, "dipole_e_Å": 1.13, "positions_Å": "Sn3 0.92 1.59 19.56; N13 1.86 -0.05 18.39; N15 -0.97 1.59 18.39; N17 1.86 3.22 18.39"}, {"state": "Sn in the third atomic layer", "formula": "Ga₆₂SnB₃N₆₀H₉F₉", "forms_relaxed_by_dft": 4, "bonded_neighbours_Å": {"Sn28": "N16 1.98, N42 2.06, N40 2.06, N37 2.06"}, "bader_charges_e": {"Sn28": 2.04}, "gap_eV": {"r²SCAN+rVV10": 0.0, "HSE06-D3(BJ)": 0.0}, "dipole_e_Å": 0.95, "positions_Å": "N16 4.59 1.59 18.42; Sn28 4.59 1.59 16.44; N37 3.62 -0.08 15.73; N40 6.52 1.59 15.73; N42 3.62 3.26 15.73"}, {"state": "Sn in the fifth atomic layer", "formula": "Ga₆₂SnB₃N₆₀H₉F₉", "forms_relaxed_by_dft": 4, "bonded_neighbours_Å": {"Sn51": "N61 2.06, N63 2.06, N65 2.06, N39 2.06"}, "bader_charges_e": {"Sn51": 2.0}, "gap_eV": {"r²SCAN+rVV10": 0.0, "HSE06-D3(BJ)": 0.0}, "dipole_e_Å": 0.83, "positions_Å": "N39 0.92 1.59 15.95; Sn51 0.92 1.59 13.89; N61 1.88 -0.07 13.14; N63 -1.00 1.59 13.15; N65 1.88 3.25 13.15"}]}, "notes_on_the_results": {"doubts": ["As DFT relaxed the state “Sn in an adatom's place”, N16–Sn143 parted."]}, "run_times": ["r²SCAN+rVV10 relaxation in our DFT code, with the learned potential PET-MAD choosing the steps, 14 runs (144 atoms): 425 to 2,236 s each on 16 vCPUs (AMD EPYC, Intel Xeon).", "r²SCAN+rVV10 single point in our DFT code, with a search for lower electronic states, 14 runs (144 atoms): 261 to 1,196 s each on 16 vCPUs (AMD EPYC, AMD EPYC 9755, Intel Xeon).", "rev-vdW-DF2 single point in our DFT code, with a search for lower electronic states, 5 runs (144 atoms): 273 to 668 s each on 16 vCPUs (AMD EPYC, AMD EPYC 9755, Intel Xeon).", "RPBE single point in our DFT code, with a search for lower electronic states, 5 runs (144 atoms): 264 to 1,022 s each on 16 vCPUs (AMD EPYC, Intel Xeon).", "HSE06-D3(BJ) single point in our DFT code, with a search for lower electronic states, 5 runs (144 atoms): 30 to 54 s each on one H100.", "r²SCAN+rVV10 single point in our DFT code, with a search for lower electronic states, 5 runs (144 atoms): 401 to 736 s each on 60 vCPUs (AMD EPYC, Intel Xeon)."]}